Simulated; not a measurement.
{"property": "capture of carriers at a defect's level", "host": "4H-SiC", "formula": "SiC", "space_group": "P6_3mc", "defect": "an interstitial Ta", "symbol": "Ta_i", "level": "(+3/+2)", "series": ["Capture at the levels of Ta_i in 4H-SiC", "Capture at the (+3/+2) level of Ta_i in 4H-SiC, alone and with a neighbouring defect", "Capture at the (+3/+2) level of interstitials in 4H-SiC", "Capture at the (+3/+2) level of interstitial Ta, in several hosts"], "method": "Every value is calculated by DFT, and not measured, in our plane-wave PAW DFT code. Each is under its method's name: the screened hybrid HSE06; DD-r²SCAN, which is r²SCAN with a share of 1/ε∞ = 0.151 of unscreened exact exchange; the middle-range hybrid HISS; or plain r²SCAN, whose gap is too narrow. The cell has 160 sites, on r²SCAN's lattice, with a shifted 2×2×2 k-mesh and smooth cutoffs centred on 390 eV (HSE06, DD-r²SCAN, HISS and r²SCAN). Each charge's start came from a search of many sites, shapes and spins in r²SCAN and HSE06. HSE06 relaxed those starts. To find two states that a downhill path joins, one charge's structure is then given the other charge and relaxed. Each method relaxed both states at those spins, and followed each along the line through the minima, with closed shells kept unpolarised. Lower electronic states were searched for at both minima's structures, and not at the other points. The points take a looser SCF tolerance than the default, which moved a test's energy by under 0.2 meV. Where the carrier leaves its orbital on the defect, the difference of the two curves is extended as a straight line. Levels have Kumagai and Oba's correction (Phys. Rev. B 89, 195205), and count from that method's own band edges. The ions beyond the cell are added, as a second vibration that a point charge displaces, to the relaxation energies, Huang–Rhys factors, light, barriers and cross-sections. Cross-sections follow Alkauskas, Yan and Van de Walle (Phys. Rev. B 90, 075202), on each method's anharmonic curves. All take HSE06's electron–phonon coupling with the bands within 26 meV of the edge, uncorrected for the cell's charge, and a point charge's Sommerfeld factor at HSE06's harmonic mean mass. That analysis is by our own code. There is no spin–orbit coupling, dispersion term, vibrational entropy or narrowing of the gap by vibrations.", "lab_check": {"result": "This kind missed most of the marks that were set before it was compared with measurements. Only its levels passed. The figures are HSE06's, mostly for Si, Ge and GaN, and no gate oxide or silicon nitride was checked.", "levels": "Passed in HSE06 and DD-r²SCAN, and missed in the other two. 55 of 57 were found, and missed by 0.13 eV on average (10% of the gap), and by up to 0.67. DD-r²SCAN's missed by 0.13, HISS's by 0.18 and r²SCAN's by 0.28. Differences within a host missed by 0.14 eV, which is 90% of their mean size, though those over 0.2 eV had the right sign in 93% of pairs. The only three in oxides (Ga₂O₃ and ZnO) were all about 0.4 eV too shallow (34 to 71% of their depth). HSE06's gaps of GaN and AlN are 8% too narrow, and the other hybrids' 5 to 16% too wide. Oxides' gaps may be further off.", "relaxation_energies": "Missed. 20 were too large by 0.17 eV on average (53% of the measured mean), as an offset and not a factor, and the other hybrids' were larger still. In GaN about 0.07 eV of that comes from how the measured ones are defined. Changes within a host were good to 28%, and those over 0.1 eV had the right sign in 96% of pairs. Ten phonon energies were 37% too low, largely as they leave out the ions beyond the cell.", "light": "Missed. All 16 energies were too low, by 0.45 eV on average (17%; DD-r²SCAN's missed by 12% and HISS's by 11%) and by up to 1.3 in ZnO, though changes over 0.2 eV within a host all had the right sign. Ten widths in GaN were within 11% on average, but their order was unreliable.", "cross_sections": "Missed badly. 30 of 44 got a value. The 16 that release under three times their relaxation energy were off by a median factor of 10, and by up to 10⁵. The other 14 were off by a median factor of about 6,000, and by up to 10¹⁰ or more, nearly all too low, as were all 7 at attractive centres.", "barriers": "Missed. The cross-sections' own had a value for only 11, which missed by 0.02 eV on average, or as much as their size. Of the 16 classical barriers on the curves, 8 were under 0.1 eV, and the rest were 0.12 to 2.3 eV. So a high barrier or a small cross-section here doesn't show that the real capture is slow."}, "known_error": "A random sample, of 69 levels of 25 defects, was repeated in HSE06 in a cell about twice as large, at one k-point. In gaps over 2 eV the levels moved by 0.3% of the gap on average, the relaxation energies by 1.5% of their mean and the barriers by 5% of theirs. In narrower gaps those were 1.3%, 7% and 27%, the last mostly in a few cases. Cross-sections typically moved under twofold, but at worst by over 10⁵ (in Ge). By the later, fuller set of those repeats, about one in nine distances between the minima, and one in seven Huang–Rhys factors, moved by 10% or more. Searching 26 crossings in all coordinates changed their barriers by about 20% of their mean, and lowered 5 by over 0.1 eV. In a small cell, VASP's HSE06 repeated 172 sums of the two relaxation energies to 0.3% of their mean in the wider gaps, and to 0.5% in the narrower. In one more it ended in another electronic state, and was 55% higher. A barrier that rests on an extended curve is rough. Searching 47 defects again, with three times the random moves, found a state that was over 0.1 eV lower at 5 of their 154 stable charges (3%), all in oxides.", "definitions": "Q is the mass-weighted distance along the straight line from the higher charge's minimum (x = 0) to the lower's (x = 1). A charge's relaxation energy is its energy at the other's structure above its own minimum. Its phonon energy is from the cell's curvature along Q about that minimum, and its Huang–Rhys factor counts the phonons in its relaxation. A barrier on the curves is the least classical energy at which the two states meet, with the carrier at its band's edge. Tunnelling or a crossing off the line can make a real activation energy far lower, and a repulsive centre's field adds to it. Marcus's is (released − λ)²/4λ, for the mean relaxation energy λ, where the two are within twofold. A capture is inverted if it releases more than the final charge's relaxation energy. Light's energies are vertical ones, between the level and that band's edge. They're given where they lie in the gap and both charges keep the carrier on the defect, and don't show that it glows. A width is at half height, for a Gaussian. It takes one vibration along the line for all those in the cell, and so is narrower than they would give wherever soft and stiff ones both take part. A cross-section is for direct capture by many phonons alone, into one final structure, and is the coefficient over √(3kT/m), with the density-of-states mass. It leaves out capture through excited or hydrogen-like states, other vibrations, Auger capture and light, so a real one can be far larger. The carrier is taken to be in its band, though many oxides trap holes by themselves. A host's atom between the sites, with an empty site beside it, has sometimes just swung aside by about 1 Å, with its bonds whole. A small v is a vacancy.", "band_gap_eV": {"HSE06": 3.14, "DD-r²SCAN": 3.5, "HISS": 3.68, "r²SCAN": 2.61}, "level_above_valence_band_eV": {"HSE06": 1.11, "DD-r²SCAN": 1.16, "HISS": 1.39, "r²SCAN": 0.67}, "distance_between_the_minima_u½Å": {"HSE06": 1.89, "DD-r²SCAN": 1.97, "HISS": 2.0, "r²SCAN": 1.85}, "longest_move_of_an_atom_Å": {"HSE06": 0.12, "DD-r²SCAN": 0.13, "HISS": 0.13, "r²SCAN": 0.12}, "part_of_each_relaxation_energy_from_ions_beyond_the_cell_eV": 0.09, "states": [{"charge": 3, "net_spin_μB": 0, "structure_in_HSE06": "One Ta lies between the sites, with 6 C at 1.92 to 2.64 Å and 5 Si at 2.26 to 2.50 Å. Of the host's other atoms, these have drawn apart: Si–C from 1.90 to 2.79 Å.", "relaxation_energy_eV": {"HSE06": 0.42, "DD-r²SCAN": 0.43, "HISS": 0.47, "r²SCAN": 0.39}, "phonon_energy_meV": {"HSE06": 29, "DD-r²SCAN": 28, "HISS": 29, "r²SCAN": 28}, "Huang_Rhys_factor": {"HSE06": 12.0, "DD-r²SCAN": 13.0, "HISS": 14.0, "r²SCAN": 12.0}}, {"charge": 2, "net_spin_μB": 1, "structure_in_HSE06": "One Ta lies between the sites, with 6 C at 2.03 to 2.51 Å and 5 Si at 2.26 to 2.51 Å. Of the host's other atoms, these have drawn apart: Si–C from 1.90 to 2.70 Å.", "relaxation_energy_eV": {"HSE06": 0.45, "DD-r²SCAN": 0.47, "HISS": 0.5, "r²SCAN": 0.42}, "phonon_energy_meV": {"HSE06": 29, "DD-r²SCAN": 29, "HISS": 29, "r²SCAN": 29}, "Huang_Rhys_factor": {"HSE06": 13.0, "DD-r²SCAN": 14.0, "HISS": 15.0, "r²SCAN": 12.0}}], "electron_capture": {"reaction": "Ta_i(+3) + e⁻ → Ta_i(+2)", "centre": "attractive", "energy_released_eV": {"HSE06": 2.03, "DD-r²SCAN": 2.35, "HISS": 2.29, "r²SCAN": 1.94}, "barrier_rests_on_an_extended_curve_in": "HSE06, DD-r²SCAN, HISS and r²SCAN", "Marcus's_barrier_eV": {"HSE06": 1.47, "DD-r²SCAN": 1.99, "HISS": 1.68, "r²SCAN": 1.44}, "emitted_light_eV": {"HSE06": 1.58, "DD-r²SCAN": 1.88, "HISS": 1.79, "r²SCAN": 1.52}, "its_width_at_0_K_eV": {"HSE06": 0.34, "DD-r²SCAN": 0.35, "HISS": 0.36, "r²SCAN": 0.34}, "absorbed_light_that_frees_the_carrier_eV": {"HSE06": 2.45, "DD-r²SCAN": 2.78, "HISS": 2.75, "r²SCAN": 2.33}, "doubts_on_the_cross_section": "In HSE06 the capture releases over three times its relaxation energy, where one vibration gives far too little, and other routes usually take over. An attractive centre often captures much faster through its hydrogen-like states.", "direct_multiphonon_cross_section_at_300_K_cm²": {"HSE06": 1.2e-22, "DD-r²SCAN": "under 1e-24", "HISS": 3.5e-24, "r²SCAN": 3.3e-22}, "in_HSE06": {"coupling_eV_per_u½Å": 0.033, "coupling_taken_at": "Ta_i(+2)", "Sommerfeld_factor_at_300_K": 28.0, "coefficient_at_300_K_cm³_per_s": 2.3e-15, "cross_section_cm²": {"150 K": 3e-23, "450 K": 7.1e-22}, "its_activation_energy_near_300_K_eV": 0.09}}, "hole_capture": {"reaction": "Ta_i(+2) + h⁺ → Ta_i(+3)", "centre": "repulsive", "energy_released_eV": {"HSE06": 1.11, "DD-r²SCAN": 1.16, "HISS": 1.39, "r²SCAN": 0.67}, "barrier_on_the_curves_eV": {"r²SCAN": 0.06}, "Marcus's_barrier_eV": {"HSE06": 0.26, "DD-r²SCAN": 0.27, "HISS": 0.43, "r²SCAN": 0.04}, "emitted_light_eV": {"HSE06": 0.69, "DD-r²SCAN": 0.72, "HISS": 0.93, "r²SCAN": 0.28}, "its_width_at_0_K_eV": {"HSE06": 0.32, "DD-r²SCAN": 0.33, "HISS": 0.33}, "absorbed_light_that_frees_the_carrier_eV": {"HSE06": 1.56, "DD-r²SCAN": 1.63, "HISS": 1.89, "r²SCAN": 1.09}, "doubts_on_the_cross_section": "A point charge overstates the repulsion of so heavy or weakly screened a carrier.", "direct_multiphonon_cross_section_at_300_K_cm²": {"HSE06": 5.5e-23, "DD-r²SCAN": 3.7e-23, "HISS": 1.8e-24, "r²SCAN": 7e-21}, "its_range_among_the_hybrids_in_decades": 1.5, "in_HSE06": {"coupling_eV_per_u½Å": 0.0083, "coupling_taken_at": "Ta_i(+3)", "Sommerfeld_factor_at_300_K": 2.2e-05, "coefficient_at_300_K_cm³_per_s": 5e-16, "cross_section_cm²": {"150 K": "under 1e-24", "450 K": 5.5e-22}, "its_activation_energy_near_300_K_eV": 0.15}}, "agreement_between_methods": {"the_level_lies": {"in the gap's lower half": "HSE06, DD-r²SCAN, HISS and r²SCAN"}, "the_lower_barrier_on_the_curves_is": {"the hole's": "HSE06, DD-r²SCAN, HISS and r²SCAN"}, "the_electron's_capture_is": {"inverted": "HSE06, DD-r²SCAN, HISS and r²SCAN"}, "the_hole's_capture_is": {"inverted": "HSE06, DD-r²SCAN, HISS and r²SCAN"}, "range_of_λ_among_the_hybrids_as_percent_of_its_mean": 11}, "atoms_in_HSE06": {"orbital_that_takes_the_carrier": "By Löwdin's projections at x = 0.5 and one k-point, which can make like atoms differ, it has 43% on Ta1 (mostly d), 10% on C1 (mostly p), 6% on C2 (mostly p) and 6% on C3 (mostly p), and 3% on the half of the atoms that is furthest from the defect.", "bonds_and_near_distances_that_change_most_Å_from_+3_to_+2": ["C6–Ta1 2.642 → 2.512", "C1–Ta1 1.923 → 2.032", "Si3–Ta1 2.421 → 2.331", "Si2–Ta1 2.420 → 2.331", "Si5–C1 1.989 → 1.920", "Si4–C1 1.989 → 1.921"], "columns": "atom | place at x = 0, in Å from the defect's middle | move to x = 1, in Å | moments at x = 0 and 1, in μB | Bader charges likewise", "nearest_atoms": ["Ta1 | 0.00 0.00 0.00 | -0.10 -0.06 -0.05 | 0.00 0.39 | 1.33 1.05", "C1 | 1.29 0.74 1.21 | 0.00 0.00 -0.01 | 0.00 0.07 | -2.29 -2.47", "C2 | -1.84 0.72 0.94 | -0.03 0.01 0.04 | 0.00 0.05 | -2.68 -2.69", "C3 | -0.30 -1.95 0.94 | -0.01 -0.03 0.04 | 0.00 0.05 | -2.68 -2.70", "Si1 | 1.41 0.81 -1.57 | 0.01 0.00 0.09 | 0.00 0.00 | 2.51 2.48", "C4 | -0.33 1.61 -1.65 | 0.02 0.03 -0.01 | 0.00 0.02 | -2.74 -2.74", "C5 | 1.23 -1.09 -1.65 | 0.03 0.00 -0.01 | 0.00 0.02 | -2.74 -2.74", "Si2 | -0.32 -2.13 -1.09 | 0.03 -0.01 0.02 | 0.00 0.04 | 2.75 2.69", "Si3 | -2.01 0.79 -1.10 | 0.01 0.02 0.02 | 0.00 0.04 | 2.75 2.69", "Si4 | -0.33 1.76 1.74 | 0.05 -0.03 -0.04 | 0.00 0.04 | 2.79 2.80", "Si5 | 1.36 -1.17 1.74 | 0.00 0.06 -0.04 | 0.00 0.04 | 2.79 2.80", "C6 | -1.82 -1.05 -1.60 | 0.01 0.01 0.01 | 0.00 0.01 | -2.78 -2.75"]}, "curves_in_HSE06": {"columns": "x | Q in u½Å | the cell's energy in eV above its own minimum, of Ta_i(+3) | of Ta_i(+2). Brackets mark a point that the curve leaves out, as one charge's electrons are changing their state there or before it, and a dash one that wasn't obtained.", "points": ["-2.46 | -4.64 | 2.625 | –", "-1.86 | -3.51 | 1.422 | –", "-1.26 | -2.38 | 0.620 | –", "-0.64 | -1.21 | 0.151 | (0.742)", "0.00 | 0.00 | 0.000 | 0.359", "0.25 | 0.47 | 0.022 | 0.203", "0.50 | 0.94 | 0.085 | 0.090", "0.75 | 1.41 | 0.188 | 0.023", "1.00 | 1.89 | 0.330 | 0.000", "1.62 | 3.06 | 0.844 | 0.143", "2.27 | 4.28 | 1.622 | 0.610", "2.90 | 5.47 | 2.644 | 1.416", "3.54 | 6.68 | 3.973 | 2.619"]}, "host_crystal": {"primitive_cell_Å": ["3.0779 0.0000 0.0000", "-1.5390 2.6655 0.0000", "0.0000 0.0000 10.0772"], "supercell_matrix": [[0, 4, 0], [2, -1, -1], [-5, -2, 0]], "nearest_image_Å": 12.3, "means_over_directions_in_r²SCAN": {"optical_permittivity": 6.64, "static_permittivity": 10.0, "mean_longitudinal_optical_phonon_meV": 121}, "masses_of_one_band_and_valley_in_HSE06": {"electron": {"density_of_states": 0.35, "harmonic_mean": 0.34}, "hole": {"density_of_states": 1.6, "harmonic_mean": 0.68}}}, "run_times": ["HSE06 relaxation and search for lower electronic states in our DFT code, 3 runs (161 atoms): 22 to 28 s each on one H100.", "HSE06 in our DFT code: both charges' relaxations, the points of both curves, and the searches for lower electronic states (161 atoms): 173 s on one H100.", "HSE06 relaxation of the perfect supercell, and band edges in the primitive cell, in our DFT code (160 atoms): 12 s on one H200.", "HSE06 electron–phonon couplings with the band edges in our DFT code (161 atoms): 115 s on one H100.", "DD-r²SCAN in our DFT code: both charges' relaxations, the points of both curves, and the searches for lower electronic states (161 atoms): 291 s on one H100.", "DD-r²SCAN relaxation of the perfect supercell, and band edges in the primitive cell, in our DFT code (160 atoms): 15 s on one H100.", "HISS in our DFT code: both charges' relaxations, the points of both curves, and the searches for lower electronic states (161 atoms): 251 s on one H100.", "HISS relaxation of the perfect supercell, and band edges in the primitive cell, in our DFT code (160 atoms): 33 s on one H200.", "r²SCAN in our DFT code: both charges' relaxations, the points of both curves, and the searches for lower electronic states (161 atoms): 1,133 s on 32 vCPUs (AMD EPYC 9755).", "r²SCAN relaxation of the perfect supercell, and band edges in the primitive cell, in our DFT code (160 atoms): 17 s on 32 vCPUs (AMD EPYC)."]}